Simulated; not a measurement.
{"formula": "CaMg2AsP", "space_group": "P3m1", "property": "piezoelectric response", "method": {"name": "r²SCAN, from the Berry phases and stresses of strained cells, the Born charges and the vibrations at Γ, at 0 K", "program": "dft", "known_error": "In our tests of r²SCAN on three crystals like wurtzite, d₃₃ was 2 to 20% from the measured one, and a soft crystal's coefficients, or those whose electrons' and atoms' parts largely cancel, can be much further off."}, "notes": ["The coefficients are the independent ones of one domain, in Voigt's notation, with x along a and y in the plane of a and b. e is for a held strain, and d for a free crystal. Both change sign in the inverted crystal.", "The remaining notes are on the crystal's structure and ground state.", "The gap in r²SCAN is typically 20 to 30% too narrow, by our tests."], "caution": "Some of these results are doubtful; see the notes after them.", "structure": {"cell": {"a": 4.288, "c": 7.034}, "sites": [["Ca", "1a", 0, 0, 0], ["Mg", "1b", "1/3", "2/3", 0.3573], ["Mg", "1c", "2/3", "1/3", 0.626], ["As", "1b", "1/3", "2/3", 0.7464], ["P", "1c", "2/3", "1/3", 0.2509]], "relaxed_in": "r²SCAN", "starting_structure": "a calculated one from the Open Quantum Materials Database"}, "values": {"largest_longitudinal_e_C_per_m2": 0.07, "largest_longitudinal_d_pC_per_N": 0.8, "largest_shear_d_pC_per_N": 1.5, "size_of_hydrostatic_d_pC_per_N": 0.4, "largest_longitudinal_g_mV_m_per_N": 6.6, "largest_thickness_coupling_k2_percent": 0.0, "largest_shear_thickness_coupling_k2_percent": 0.1, "largest_clamped_film_e31f_C_per_m2": 0.06, "largest_harvesting_figure_GPa": 0.03, "e_C_per_m2": {"e15": -0.04, "e22": 0.04, "e31": -0.01, "e33": -0.03}, "d_pC_per_N": {"d15": -0.9, "d22": 0.6, "d31": 0.0, "d33": -0.3}, "elastic_constants_GPa": {"C11": 120, "C12": 38.0, "C13": 27.6, "C33": 101, "C44": 46.4, "C14": -1.1}}, "ground_state": {"method": "r²SCAN", "program": "dft", "energy_above_hull_meV_per_atom": 4, "magnetic_order": "none"}, "notes_on_the_results": {"notes": ["The longitudinal e is largest in size along (x, y, z) = (0.00, −0.88, 0.47), at −0.07 C/m². Of that, +0.01 comes from the electrons with the atoms held, and −0.08 from the atoms' shifts, to which the vibration at 312 cm⁻¹ (60% Mg and 40% P, by kinetic energy) gives −0.25.", "A plate's most nearly longitudinal thickness vibration has a coupling k² of under 0.1%, however the plate is cut. A shear thickness vibration's k² is up to 0.1%, with the normal along a. Its motion is along (x, y, z) = (0.00, 0.98, 0.18), with an e of 0.05 C/m² in size and a stiffness at zero field of 40.6 GPa. The static permittivity along that normal is 12.9.", "In a film that its substrate holds in the plane, the transverse coefficient e₃₁,f, which is the charge on its faces for a stretch in the plane, is up to 0.06 C/m² in size, with the film's normal along (x, y, z) = (0.00, −0.99, 0.10). With that normal, e₃₁,f is +0.06 C/m² for a stretch along (x, y, z) = (1.00, 0.00, 0.00), against +0.02 for one across that. Of the +0.06, −0.02 comes from the electrons with the atoms held, and +0.08 from the atoms' shifts, to which the vibration at 312 cm⁻¹ (60% Mg and 40% P, by kinetic energy) gives +0.33. The harvesting figure e₃₁,f²/ε is under 0.1 GPa.", "In size, the largest longitudinal d is 0.8 pC/N, along (x, y, z) = (0.00, −0.91, 0.41). The largest voltage coefficient g of a plate with electrodes on its faces, which is d over the free crystal's permittivity, both along its normal, is 6.6 mV m/N, along (x, y, z) = (0.00, −0.93, 0.37). The largest shear coefficient of any cut is 1.5 pC/N in size, with the field along a, and the shear in a plane that contains the field. The hydrostatic coefficient, which is the polarisation that an equal pressure on all sides gives, is 0.4 pC/N in size. For a field along the polar axis, in whichever sense gives the larger result, the least of the three principal strain coefficients is 0.0 pC/N. That is no further from zero than its error of 0.8 pC/N, so its sign isn't settled.", "No total e here reaches 0.1 C/m², and two programs' values can differ by 0.02 C/m², so e and the figures that follow from it are rough."]}, "run_times": {"this_property": ["r²SCAN DFPT Γ-point phonons, permittivity and Born charges with their ground state (5 atoms, 196 k-points, further k-points of its own for the field's response): 16 s on 16 vCPUs (AMD EPYC).", "r²SCAN single point with Berry-phase polarisation, 5 runs (5 atoms, 144 k-points): 5 to 18 s each on 4 vCPUs, summing to 53 s.", "Together these used 7.8 vCPU-minutes."]}}